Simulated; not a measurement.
{"formula": "NiRu3As4", "space_group": "Pm", "property": "electric field gradients and quadrupole couplings", "method": {"name": "r²SCAN", "program": "our DFT code", "known_error": "In our tests on 74 crystals, 83 quadrupole couplings of various elements lay typically 10% from the measured ones, and within 25% four times in five, though small ones can be far off."}, "notes": ["The gradients are for atoms at rest. Vzz is the tensor's principal value of largest size. A coupling is the size of eQVzz/h, for the isotope's tabulated quadrupole moment Q (Stone, IAEA, INDC(NDS)-0833, 2021). A site's number counts its element's sites in the structure's order.", "The gradient at Ni is less sure than the known error says. In our repeats of gradients over 0.3 × 10²¹ V/m² that passed our other checks, our DFT code's and VASP's sizes differed by over a quarter at 17 of 48 sites of Ni and 12 of 44 of Ir, against 4% of all others."], "caution": "Some of these results are doubtful; see the notes after them.", "structure": {"cell": {"a": 5.483, "b": 3.587, "c": 6.111, "beta": 89.74}, "sites": [["Ni", "1a", 0, 0, 0], ["Ru", "1a", 0.5014, 0, 0.0913], ["Ru", "1b", 0.4939, 0.5, 0.4913], ["Ru", "1b", 0.9958, 0.5, 0.5947], ["As", "1a", 0.3004, 0, 0.7151], ["As", "1a", 0.7935, 0, 0.3858], ["As", "1b", 0.1919, 0.5, 0.2072], ["As", "1b", 0.691, 0.5, 0.8787]], "relaxed_in": "r²SCAN", "starting_structure": "a guess, made by putting other elements into another crystal's structure, and relaxing or resizing it with learned potentials"}, "values": {"sites": {"Ni": {"Vzz_1e21_V_per_m2": 2.78, "asymmetry": 0.12, "isotope": "61Ni", "quadrupole_coupling_size_MHz": 10.9, "highest_NQR_line_MHz": 5.46}, "Ru1": {"Vzz_1e21_V_per_m2": -6.0, "asymmetry": 0.46, "isotope": "101Ru", "quadrupole_coupling_size_MHz": 66.7, "highest_NQR_line_MHz": 19.3}, "Ru2": {"Vzz_1e21_V_per_m2": 2.82, "asymmetry": 0.99, "isotope": "101Ru", "quadrupole_coupling_size_MHz": 31.3, "highest_NQR_line_MHz": 8.31}, "Ru3": {"Vzz_1e21_V_per_m2": 2.57, "asymmetry": 0.75, "isotope": "101Ru", "quadrupole_coupling_size_MHz": 28.6, "highest_NQR_line_MHz": 7.87}, "As1": {"Vzz_1e21_V_per_m2": 7.69, "asymmetry": 0.61, "Vzz_axis": "at 76° to its shortest bond (to Ni)", "isotope": "75As", "quadrupole_coupling_size_MHz": 57.9, "highest_NQR_line_MHz": 30.7}, "As2": {"Vzz_1e21_V_per_m2": 14.2, "asymmetry": 0.48, "Vzz_axis": "at 87° to its shortest bond (to Ru)", "isotope": "75As", "quadrupole_coupling_size_MHz": 107, "highest_NQR_line_MHz": 55.6}, "As3": {"Vzz_1e21_V_per_m2": -8.99, "asymmetry": 0.53, "Vzz_axis": "towards a neighbouring Ru", "isotope": "75As", "quadrupole_coupling_size_MHz": 67.6, "highest_NQR_line_MHz": 35.4}, "As4": {"Vzz_1e21_V_per_m2": 14.3, "asymmetry": 0.93, "Vzz_axis": "at 79° to its shortest bond (to Ru)", "isotope": "75As", "quadrupole_coupling_size_MHz": 108, "highest_NQR_line_MHz": 61.1}}}, "ground_state": {"method": "r²SCAN", "program": "our DFT code", "energy_above_hull_meV_per_atom": 24, "magnetic_order": "none"}, "notes_on_the_results": {"notes": ["By Löwdin's projections, As2's p orbital along the axis of Vzz holds 1.05 electrons, and the two across it 1.17 each on average; As3's p orbital along the axis of Vzz holds 1.22 electrons, and the two across it 1.12 each on average; As4's p orbital along the axis of Vzz holds 1.07 electrons, and the two across it 1.18 each on average. These counts move charge from anions to cations, so they compare only between sites with like neighbours, and to about 0.03 electron. In our tests an imbalance of under 0.2 electron followed the gradient poorly.", "At Ni, Ru1, Ru2 and Ru3, a coarser mesh of k-points may change the gradient by up to a quarter, or by 0.04 × 10²¹ V/m² where it is small.", "Where the asymmetry is near 1, Vzz's sign and axis say little."]}, "run_times": {"this_property": ["Our DFT code, r²SCAN single point with electric field gradients, 2 runs (8 atoms): 41 s (1,568 k-points) and 83 s (3,300 k-points) on 16 vCPUs (AMD EPYC).", "Our DFT code, r²SCAN single point (8 atoms, 720 k-points): 30 s on 16 vCPUs (AMD EPYC).", "Together these used 41 vCPU-minutes."]}}